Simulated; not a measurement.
{"formula": "BaN", "space_group": "C2/m", "property": "lattice thermal conductivity", "of": {"temperature_K": 600}, "method": {"name": "the phonons' Boltzmann equation with three-phonon, four-phonon and isotope scattering but none by spins, and wave-like tunnelling between branches, on forces from r²SCAN+rVV10", "program": "The DFT code, phono3py 4.13 and FourPhonon 1.3, with our own scripts for the force constants", "known_error": "In our tests near 300 K, some in PBEsol, crystals that were too anharmonic for this method or had imaginary modes came out at 0.3 to 4 times the measured value."}, "notes": ["An element's sites are numbered in the order in which the structure lists them.", "Wavevectors q are in the reciprocal axes of the conventional cell.", "The remaining notes are on the crystal's structure and ground state.", "r²SCAN+rVV10 can choose the wrong magnetic order, or give one to a crystal that really has none."], "caution": "Some of these results are doubtful; see the notes after them.", "values": {"conductivity_W_per_m_K": null}, "structure": {"cell": {"a": 14.244, "b": 3.953, "c": 6.813, "beta": 91.01}, "sites": [["Ba", "4i", 0.1443, 0, 0.4104], ["Ba", "4i", 0.3577, 0, 0.0912], ["N", "4i", 0.238, 0, 0.7521], ["N", "4i", 0.4846, 0, 0.4151]], "relaxed_in": "r²SCAN+rVV10", "starting_structure": "a guess, made by putting other elements into another crystal's structure, and relaxing or resizing it with learned potentials"}, "ground_state": {"method": "r²SCAN+rVV10", "program": "dft", "energy_above_hull_meV_per_atom": 22, "magnetic_order": "antiferromagnetic"}, "notes_on_the_results": {"notes": ["The conductivity isn't settled, since in displacements as large as thermal motion's at 600 K the cubic forces are 30.6% of the harmonic ones, and we trust force constants of the lattice at rest only up to 30%. The fitted force constants give no imaginary phonon.", "Its phonons' widths are on average 16.1% of their frequencies, counting none as over 100%, where we trust this perturbation theory only up to 8%. Without four-phonon scattering, whose calculated rates are unsure once they are so high, the mean width would be 8.1%. The solution itself came to 1.32 W/(m K), as a mean over directions. That and the figures below may be far off, and count as no values. In our tests, crystals that were too anharmonic mostly came out at 0.4 to 0.9 times their measured conductivities, but CuI at 4 times. The force constants were fitted to the forces in 86 randomly displaced supercells, without the long-range forces of Born charges, which couldn't be calculated.", "By direction, the solution came to 0.99 W/(m K) along a, 1.58 along b and 1.37 along c, and its principal values are 0.85, 1.53 and 1.58. The lowest lies 28° from a.", "The forces are those of the antiferromagnetic state that was calculated, at 0 K. Its spins then have less symmetry than the crystal, so the fit averages the force constants over their domains, and misses the harmonic forces by 1.9%. Heat that the spins carry is left out, and so is their scattering of phonons. That scattering would lower the lattice's part, above all where the spins are disordered. In our test at 300 K, MnF₂, MnO and MnTe, and NiO and Fe₂O₃ with a U, came out at 0.7 to 1.4 times their measured conductivities, but Cr₂O₃ at 3.4 times.", "The heat capacity is 1.65 MJ/(m³ K). In displacements as large as classical thermal motion's, the cubic forces are 31% of the harmonic ones. The strongest bonds set that figure, which says little of a loosely held atom. Over all the modes, most of which carry little heat, the phonons' widths are on average 16.1% of their frequencies, and would be 8.1% without four-phonon scattering. Four-phonon collisions make 14% of the scattering of those that carry the heat.", "Half of the heat is carried by phonons below 39 cm⁻¹, and nine tenths below 109, in a spectrum that reaches 1487 and whose widest gap runs from 409 to 1448. Half is carried by free paths of over 8.4 nm, in modes that hold 1.7% of the heat capacity. Half is carried by phonons that are faster than 1.9 km/s, and half by those that live longer than 4.5 ps. These medians follow whichever modes still carry the heat, so more scattering can raise them.", "By frequency, in steps of 50 cm⁻¹ from zero, the shares of the heat are 62, 25, 5, 0, 2 and 2%, with 3% above 300. By branch, counted from the lowest at each wavevector, the first 6 carry 26, 22, 25, 3, 3 and 2%, and the other 18 together 20%.", "These are the 8 modes with the largest shares of the heat on this mesh of 1,350 wavevectors, each with its number of equivalent wavevectors, its frequency, speed and lifetime, and their joint share: branch 3 at q = (1/5, 0, 0), ×2, 17 cm⁻¹, 3.7 km/s, 47 ps, 3.3%; branch 1 at q = (1/5, 0, 0), ×2, 9 cm⁻¹, 2.4 km/s, 55 ps, 1.6%; branch 3 at q = (0, 1/15, 0), ×2, 20 cm⁻¹, 3.4 km/s, 18 ps, 1.4%; branch 2 at q = (1/5, 1/15, 0), ×4, 16 cm⁻¹, 2.2 km/s, 26 ps, 1.4%; branch 3 at q = (0, 1/15, 1/9), ×4, 26 cm⁻¹, 3.3 km/s, 11 ps, 1.3%; branch 3 at q = (0, 0, 1/9), ×2, 19 cm⁻¹, 3.9 km/s, 14 ps, 1.3%; branch 1 at q = (1/5, 1/15, 0), ×4, 14 cm⁻¹, 2.2 km/s, 25 ps, 1.3%; branch 3 at q = (1/5, 1/15, 0), ×4, 26 cm⁻¹, 3.4 km/s, 9.2 ps, 1.1%. The modes nearest Γ also stand for the longer waves that the mesh misses, so their shares, and those of the lowest frequencies, depend on the mesh.", "It would be the same with one isotope of each element, and 1% lower by relaxation times, which treat every collision as resisting the flow. Tunnelling between modes gives 26% of it, or 0.34 W/(m K), which is left out of the shares of the heat above. Our own correction for the longest sound waves, which phono3py's mesh samples poorly, gives 7% of the conductivity. In grains of 100 nm, whose walls scatter every phonon, it is 1.16 W/(m K), or 88% as much. That includes 0.34 W/(m K) of tunnelling, which was calculated again with the walls' scattering added to the modes' widths. Of the heat in those grains, tunnelling aside, half is carried below 45 cm⁻¹ and nine tenths below 120, and the lowest three branches carry 67%. With tunnelling, the conductivity within such a grain is 0.79 W/(m K) along a, 1.44 along b and 1.24 along c. Tunnelling isn't calculated again for the mean value with one isotope of each element, but is held at 0.34 W/(m K). No value is given without four-phonon scattering, since it came out over three times as high or unphysical, as can happen where a mode has almost no three-phonon decay on the mesh.", "By the fitted force constants, the lowest optical mode at Γ is 63 cm⁻¹, moving the atoms mostly along b, with 97% of its kinetic energy on Ba (50% on Ba2 and 47% on Ba1); and the lowest mode of the waves that double the cell, at q = (0, 0, 1/2), is 25 cm⁻¹, with 88% of its kinetic energy on Ba (61% on Ba1 and 27% on Ba2) and 12% on N. Under 40 cm⁻¹ the fit can be off by tens of cm⁻¹, and can hide a weak instability. A mode can be low because its atoms are heavy, so these shares needn't show which atom is held most loosely.", "At 600 K its phonons are strongly damped. Heat then also shifts their frequencies, which is left out, and can change the value by a third or more.", "A separate calculation of its harmonic spectrum, by frozen waves, found no imaginary mode at its own wavevectors.", "The remaining notes are on the crystal's structure and ground state.", "Only estimates put some other structures of this formula higher, so one may still be lower. They rest partly on a stored DFT result in the DFT code's r²SCAN, shifted by a fit to the scale of the DFT code's r²SCAN+rVV10, and partly on a structure that a learned potential relaxed, and DFT didn't.", "Where a spin is spread over several atoms, as here, the gap in r²SCAN+rVV10 was typically about half of HSE06's in our tests."]}, "run_times": {"this_property": ["Drawing of randomly displaced supercells: 2 s on 4 vCPUs (AMD EPYC).", "r²SCAN+rVV10 single point, 90 runs (spin-polarised): from 13 s (48 atoms, 6 k-points) to 86 s (80 atoms, 12 k-points) on 16 vCPUs (AMD EPYC), summing to 51 min.", "PBEsol single point (16 atoms, 3×3×3 k-mesh, spin-polarised): 10 s on 4 vCPUs (AMD EPYC).", "PBEsol single point (16 atoms, 120 k-points, spin-polarised): 19 s on 16 vCPUs (AMD EPYC).", "PBEsol relaxation (16 atoms, 4×4×4 k-mesh, spin-polarised, 6 steps): 14 s on 16 vCPUs (AMD EPYC).", "PBEsol single point with band energies, 3 runs (16 atoms, 120 k-points, spin-polarised): from 17 s (bands at 30 k-points) to 31 s (bands at 204 k-points) on 16 vCPUs (AMD EPYC), summing to 66 s.", "phono3py and FourPhonon, phonon Boltzmann transport with three-phonon scattering and randomly sampled four-phonon processes, after a fit of force constants to given forces (8 atoms, 1,350 three-phonon q-points): 5.2 min on 16 vCPUs (AMD EPYC).", "Together these used 15 vCPU-hours."]}}